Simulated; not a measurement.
{"formula": "Ta2O3(TeO3)2", "space_group": "P2_1/c", "property": "point defect", "of": {"defect": "interstitial H"}, "method": {"name": "r²SCAN supercell at one k-point, searched from several starting structures in PBEsol, corrected for its size, and set against HSE06's band edges", "program": "VASP 6.6.1, with our DFT code for the band edges and the permittivity, and pydefect 0.10.1 for the correction", "known_error": "Hydrogen's levels were 0.07 eV from measured ones on average in eight semiconductors, though in wide gaps it came out deep where a shallow state is also seen; formation energies were 0.5 eV off for Schottky and Frenkel pairs, nearly all in halides, and a like calculation of neutral oxygen vacancies was 0.8 eV off."}, "notes": ["Charges from +1 to −1 were calculated, in a supercell of 104 atoms whose images lie 10.4 Å apart. There, at one mean-value k-point, away from Γ, VASP relaxed ten defect structures with PBEsol, and then, with r²SCAN, the best at each charge that the defect held. A relaxation stops, often at its first step in the second functional, once it is predicted to gain under 4 meV more in the first or 8 meV in the second, and that gain is counted. One that runs out of steps may have up to 50 meV left. The size correction (after Kumagai and Oba) uses a static permittivity of 20 to 27 by axis.", "Only its likeliest places were calculated, so a lower one may have been missed. Only the nearest neighbours are listed, so longer bonds may be left out. In such a compound of Ta, HSE06's gap may be too wide as well as too narrow, and the levels' depths err with it. The edges' error also passes into the formation energies of charged states, and of those with a shallow or localised carrier.", "The remaining notes are on the crystal's structure and ground state.", "In a wide-gap oxide of Ti, V, Nb, Ta, Mo or W, the gap in r²SCAN is typically 0 to 15% below the measured edge of absorption, by our tests."], "caution": "Some of these results are doubtful; see the notes after them.", "structure": {"cell": {"a": 7.155, "b": 7.557, "c": 14.731, "beta": 102.78}, "sites": [["Ta", "4e", 0.0538, 0.2011, 0.9329], ["Ta", "4e", 0.3671, 0.0042, 0.5986], ["Te", "4e", 0.1292, 0.6367, 0.8162], ["Te", "4e", 0.461, 0.064, 0.8338], ["O", "2a", 0, 0, 0], ["O", "2d", 0.5, 0, 0.5], ["O", "4e", 0.0946, 0.5923, 0.6886], ["O", "4e", 0.1142, 0.0977, 0.3531], ["O", "4e", 0.1751, 0.6705, 0.0526], ["O", "4e", 0.2076, 0.196, 0.5439], ["O", "4e", 0.2771, 0.0487, 0.7202], ["O", "4e", 0.2845, 0.065, 0.9104], ["O", "4e", 0.3986, 0.657, 0.8327], ["O", "4e", 0.4803, 0.1914, 0.3284]], "relaxed_in": "r²SCAN", "starting_structure": "a measured one from the Crystallography Open Database"}, "values": {"host_band_gap_eV": 4.67, "stable_charges": [1, -1], "further_charges_may_be_stable": true, "transition_levels": [{"charges": "+1/-1", "above_valence_band_eV": 3.59, "below_conduction_band_eV": 1.08}], "formation_energy_with_fermi_level_at_valence_band_top_eV": {"+1": -2.29, "-1": 4.89}, "formation_energy_with_fermi_level_in_mid_gap_eV": 0.04, "growth_for_these_energies": {"favours_the_defect": "most", "chemical_potentials_from_elements_at_0_K_eV": {"H": -0.74}, "in_equilibrium_with": ["elemental Te", "solid Ta₆O₁₃(TeO₃)₂ (structure by analogy)", "solid H₂O from the Materials Project"]}}, "ground_state": {"method": "r²SCAN", "program": "our DFT code", "energy_above_hull_meV_per_atom": 0, "magnetic_order": "none"}, "notes_on_the_results": {"notes": ["Aligned by the mean electrostatic potential, HSE06's valence-band top lies 0.61 eV below r²SCAN's, and its conduction-band bottom 0.32 eV above r²SCAN's, whose gap is 3.74 eV with the supercell's settings. These values leave out spin–orbit coupling, which narrows the ground state's gap by 0.10 eV. Unless it is said below, a deep level stays put while those edges move, so its depth changes by that edge's shift.", "The level (+1/−1) takes more than one electron at once, but there the charge 0 lies 0.07 eV higher with its electron self-trapped (and its self-interaction taken out), so near that a negative U isn't shown.", "At a charge of +1, it has 1 O at 0.97 Å. At a charge of −1, it has 1 Te at 1.68 Å.", "From H₂ gas at 1000 K and 1 bar, whatever else that would form, H⁺ costs −2.32 eV with the Fermi level at the valence-band top.", "The following capture's numbers are only for information, and aren't settled, since one of its two states is never stable. At a charge of 0 the defect can capture a hole from the valence-band top, which frees 3.66 eV. The atoms then move, by 5.3 amu^½ Å in mass-weighted distance, and give 1.71 eV to phonons, so the emission peaks at 1.95 eV. Of that relaxation, 0.25 eV is the correction for the cell's size, mostly for the ions' polarisation beyond it. The motion and its forces are only those within the cell. By the forces that set off that motion, the phonons' mean energy is 48 meV, and so the Huang–Rhys factor is 35. That makes the band 0.67 eV wide at half its height in the cold, and 0.79 eV at 300 K. The two states' parabolas cross 0.56 eV up, which is the classical barrier to capture without light. Any error in HSE06's gap passes into these energies. This capture is at the level (+1/0), 3.66 eV above the valence-band top and 1.02 eV below the conduction-band bottom. That isn't among the levels above, since the state at a charge of 0 misses being stable by 0.07 eV where it comes nearest. In that state the electron traps itself. 52% of its orbital is on one Te, with 20% in all on two O nearby. The Te's 3 bonds to O, of 1.85 to 1.93 Å, lengthen by between 0.03 and 0.55 Å. The Te moves 0.35 Å relative to those neighbours. Another bond of 2.34 Å, between one O and one Te, shortens by 0.33 Å.", "With the Fermi level at the valence-band top, the formation energy is 1.36 eV at a charge of 0. By these runs that charge is never stable.", "H₂ and O₂ are taken as no richer than at 1000 K and 1 bar, and all else is at 0 K. Steam and hydrogen's other gaseous compounds are counted only as solids at 0 K, so in a crystal that hydrogen reduces easily the true formation energy is higher. With the Fermi level less than 2.29 eV above the valence-band top its energy is below zero, so it would form until it had pushed the Fermi level back."]}, "run_times": {"this_property": ["Our DFT code, r²SCAN single point (52 atoms, 18 k-points): 15 s on 16 vCPUs (Intel Xeon).", "Our DFT code, HSE06 single point with band energies (52 atoms, 8 k-points, bands at 2 k-points): 2.1 min on 32 vCPUs (AMD EPYC).", "Our DFT code, r²SCAN single point with band energies (52 atoms, 24 k-points, bands at 4 k-points): 11 s on 16 vCPUs (AMD EPYC).", "Our DFT code, r²SCAN DFPT Γ-point phonons, permittivity and Born charges with their ground state (52 atoms, 18 k-points, further k-points of its own for the field's response): 2.8 min on 16 vCPUs (AMD EPYC).", "pydefect, finite-size charge corrections, 15 runs: 1 to 6 s each on 4 vCPUs (AMD EPYC), summing to 37 s.", "Its runs, timed or not, include those on the perfect crystal, and any on an element, but not those behind its hull of competing phases."]}}